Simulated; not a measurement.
{"material": "amorphous SiO₂/largely crystalline HfO₂ with an oxide layer of Eu, at 3.6×10¹⁴ cations/cm²", "family": "thinner and thicker dipole layers between amorphous silica and largely crystalline hafnia", "design": {"dopant": "Eu", "codopant": null, "share": 50, "cations": 4}, "added_cations_1e14_per_cm2": {"Eu": 3.63}, "method": "Learned potentials made this structure. NEP89 quenched the two films, and PET-MAD relaxed them, and then, with every mass set to 25 u, melted the middle of the stack at 5000 K, held it at 3200 K for 4.5 ps, cooled it to 1400 K in 9 ps and then to 100 K, and relaxed it. r²SCAN in VASP at 420 eV (PAW, Γ point, dipole correction) then relaxed it for up to 12 steps, towards 0.12 eV/Å. Atoms tagged 0 stayed where the potentials put them, and those tagged 2 moved as one body. A threshold shift is the vacuum step of a blank, which is the same stack with a layer of HfO₂, less this stack's. The learned potential is poor for open 4f shells, so it melted Y in place of Eu, and only the DFT relaxation tells the two apart. There Eu is trivalent, with its 4f electrons held in the core, so their levels are left out of the gap. Our DFT code has no PAW file of Eu, Gd or Yb with 4f in the core, so VASP calculated these cells. The undoped ones are our DFT code's. The blank's layer has as many cations as this one. What HSE06 adds to the blank is taken from a blank with eight. No cell was tested for whether bonds still join the silica to the hafnia.", "check_against_measurements": "At this dose the method failed its check. With La, Al and Y, mean shifts from the blank were 0.165 V off, where predicting no shift gives 0.166, though the three came out in the measured order. From the stack with no layer, which wasn't the check's zero, they were 0.05 V off. The measured values were interpolated or scaled from other doses, and the other elements and quantities are unchecked at this one. No measured shift was compared for Eu.", "limits": "There is no silicon channel, gate metal or fixed charge, and the layer was put at the interface by hand. The potentials have no explicit long-range electrostatics. PET-MAD's energies favour large dipoles more than r²SCAN's do, so it probably exaggerates differences between layers. The slab's free faces can set its gap. The melt's height is fixed by an assumed volume for each oxide, which the added thickness mostly repeats.", "note": "This is one small glass. Its step scatters from glass to glass by 0.6 to 1.2 V, depending on the layer, so only the mean of many is a prediction. A state's shares are of its weight inside VASP's PAW spheres, and another division would give other shares.", "zero_of_the_shifts": "The blank only adds HfO₂ to HfO₂, which should shift nothing, yet its vacuum step lies 0.21 ± 0.05 V from that of the stack with no layer, for an unknown cause. So the zero of these shifts is unsure by about that much, and those from the blank were mostly more negative than the measured ones.", "threshold_shift_of_all_cells_V": {"mean": -0.26, "standard_error": 0.078, "cells": 127, "mean_from_the_stack_with_no_layer": -0.049}, "r2SCAN": {"vacuum_step_hafnia_less_silica_eV": -2.106, "slab_gap_eV": 3.544, "highest_filled_state_shares": {"Si": 0.0, "O": 0.9, "Hf": 0.02, "Eu": 0.08}, "lowest_empty_state_shares": {"Si": 0.0, "O": 0.14, "Hf": 0.86, "Eu": 0.0}, "threshold_shift_V": 0.768, "largest_force_left_eV_per_angstrom": 0.346, "dopants": {"Eu": {"effective_coordination_number": 4.52, "oxygen_bond_angstrom": 2.27, "share_of_its_oxygens_on_Si": 0.41, "share_of_its_oxygens_on_Hf": 0.71}}, "Si_O_Si_bridges": 43, "oxygens_on_one_Si": 10, "O_O_bonds": 0}, "structure_from_the_learned_potentials": {"cell_angstrom": [10.5, 10.5, 28.0], "elements": "Si O O O O Si Si O O O Si O Si O O Si Si O Si Si O O O O O O O Si O O Si O O O O O O O Si O Si Si O O Si O Si O O O O Si O O O O Si O O O Si O O Si O O Si O O Si Si Si O O O O Hf O O Hf Hf O O O O O Hf O O O O O Hf O O O Hf O O O O O O Hf O O Hf Hf Hf O O O O O Hf O O Hf Hf Hf O O Hf O O Hf O O O O Hf Hf O O Hf O Hf O Hf Hf O Hf Hf O O O O O O Eu Eu Eu O Eu", "tags": "1111101001001000110101010100110100111100100110101001001000011110010110111121112112111211121211222122111121221212211111122222212121221122221222221111111111", "positions_angstrom": [[7.596, 2.423, 14.374], [1.719, 9.176, 13.72], [1.048, 1.094, 14.889], [0.38, 0.52, 12.408], [9.098, 2.931, 13.958], [1.683, 9.349, 5.938], [9.395, 6.367, 9.641], [3.358, 4.165, 8.533], [4.925, 0.256, 5.695], [8.812, 7.022, 10.999], [9.61, 0.079, 6.122], [5.833, 0.377, 8.162], [3.761, 2.215, 11.551], [0.012, 7.313, 8.814], [5.95, 8.423, 5.366], [5.747, 9.278, 8.432], [8.061, 1.747, 9.965], [2.702, 2.982, 12.49], [7.364, 8.308, 6.21], [6.546, 2.273, 11.657], [2.105, 6.207, 7.781], [0.232, 4.534, 12.569], [8.967, 1.576, 5.944], [6.876, 1.634, 13.138], [4.511, 8.769, 7.487], [5.202, 8.93, 9.892], [7.072, 8.589, 7.793], [4.584, 9.181, 5.892], [9.241, 0.763, 10.396], [4.081, 0.761, 12.157], [1.116, 0.447, 8.243], [5.178, 3.085, 11.631], [8.209, 4.13, 6.634], [3.106, 8.949, 5.215], [8.918, 5.553, 14.294], [4.214, 7.977, 12.113], [6.666, 1.06, 10.535], [7.696, 7.96, 13.15], [8.014, 2.541, 6.866], [8.266, 6.064, 8.534], [7.237, 5.299, 14.232], [0.682, 6.831, 7.409], [0.907, 7.991, 6.331], [0.521, 2.61, 10.781], [7.446, 6.915, 11.907], [1.533, 2.036, 8.228], [0.256, 1.009, 10.896], [8.243, 2.182, 8.438], [1.814, 5.012, 10.395], [2.145, 10.183, 7.25], [6.48, 2.259, 6.458], [0.651, 10.351, 13.858], [10.131, 0.107, 7.68], [10.202, 5.732, 6.753], [6.79, 3.811, 14.635], [7.892, 6.78, 6.041], [8.597, 5.654, 6.985], [3.987, 2.076, 7.268], [8.492, 9.428, 5.802], [9.894, 4.887, 10.063], [0.532, 4.207, 10.99], [3.785, 6.553, 9.763], [7.872, 3.03, 11.017], [5.31, 1.259, 6.899], [0.48, 10.253, 5.244], [3.425, 2.048, 9.959], [3.064, 2.584, 8.466], [1.144, 0.128, 9.842], [6.253, 6.941, 10.834], [2.675, 5.5, 9.101], [4.743, 7.532, 10.663], [9.972, 4.31, 13.98], [8.988, 5.062, 17.256], [7.186, 10.033, 19.199], [1.986, 9.266, 20.972], [7.539, 2.381, 18.551], [7.091, 0.741, 17.44], [2.038, 4.287, 17.17], [8.985, 9.266, 20.97], [3.844, 0.415, 16.664], [1.821, 8.521, 18.721], [3.736, 8.94, 22.784], [3.691, 9.364, 19.155], [5.645, 4.506, 17.188], [10.453, 2.42, 18.217], [1.982, 1.294, 20.77], [0.491, 5.765, 17.032], [7.325, 7.53, 18.896], [3.748, 4.199, 19.106], [5.485, 4.015, 20.97], [5.179, 1.664, 17.83], [8.986, 4.018, 20.974], [5.578, 8.654, 18.8], [7.034, 5.507, 12.659], [3.735, 1.247, 22.724], [0.234, 6.5, 22.735], [3.737, 10.379, 21.254], [2.016, 9.493, 16.959], [7.236, 6.498, 22.73], [1.986, 4.018, 20.969], [8.911, 10.292, 17.322], [5.655, 9.796, 17.167], [2.392, 1.512, 17.799], [5.649, 3.329, 18.788], [0.238, 3.688, 22.784], [8.371, 7.808, 16.679], [5.485, 7.794, 22.36], [0.234, 10.381, 21.255], [7.075, 6.162, 17.383], [7.234, 3.688, 22.785], [3.384, 5.77, 15.269], [0.234, 8.942, 22.783], [8.983, 1.294, 20.774], [6.769, 6.346, 15.338], [3.809, 5.475, 17.103], [5.125, 7.002, 17.69], [7.539, 1.492, 15.658], [9.034, 3.736, 18.773], [8.972, 8.716, 18.562], [8.985, 7.794, 22.361], [8.986, 6.546, 20.776], [3.737, 6.498, 22.732], [5.485, 2.543, 22.36], [5.483, 1.293, 20.774], [0.235, 1.248, 22.727], [1.855, 3.132, 18.794], [7.234, 8.94, 22.785], [0.023, 7.418, 18.331], [5.483, 6.541, 20.777], [3.878, 1.82, 15.383], [8.985, 2.543, 22.36], [1.984, 7.795, 22.364], [0.346, 4.748, 19.154], [7.206, 4.827, 19.171], [0.236, 5.133, 21.261], [5.486, 9.265, 20.968], [3.736, 5.132, 21.259], [7.236, 1.247, 22.731], [9.029, 7.838, 14.816], [7.236, 5.13, 21.258], [1.984, 6.546, 20.779], [1.986, 2.543, 22.356], [7.237, 10.381, 21.257], [3.735, 3.689, 22.784], [0.294, 9.866, 19.12], [9.804, 9.632, 14.535], [4.074, 9.481, 15.147], [0.318, 7.079, 15.499], [2.337, 6.871, 17.564], [2.379, 3.045, 14.565], [2.52, 7.925, 15.219], [0.412, 0.632, 17.0], [0.521, 4.307, 15.192], [4.878, 9.696, 13.163]]}, "structure_after_r2SCAN": {"cell_angstrom": [10.5, 10.5, 28.0], "elements": "Si O O O O Si Si O O O Si O Si O O Si Si O Si Si O O O O O O O Si O O Si O O O O O O O Si O Si Si O O Si O Si O O O O Si O O O O Si O O O Si O O Si O O Si O O Si Si Si O O O O Hf O O Hf Hf O O O O O Hf O O O O O Hf O O O Hf O O O O O O Hf O O Hf Hf Hf O O O O O Hf O O Hf Hf Hf O O Hf O O Hf O O O O Hf Hf O O Hf O Hf O Hf Hf O Hf Hf O O O O O O Eu Eu Eu O Eu", "tags": "1111101001001000110101010100110100111100100110101001001000011110010110111121112112111211121211222122111121221212211111122222212121221122221222221111111111", "positions_angstrom": [[7.787, 2.14, 14.217], [1.819, 8.895, 13.333], [1.451, 0.818, 14.674], [0.366, 0.393, 12.348], [9.277, 2.66, 13.789], [1.683, 9.349, 5.938], [9.438, 6.303, 9.602], [3.358, 4.165, 8.533], [4.925, 0.256, 5.695], [8.908, 6.897, 10.999], [9.61, 0.079, 6.122], [5.833, 0.377, 8.162], [3.764, 2.151, 11.512], [0.012, 7.313, 8.814], [5.95, 8.423, 5.366], [5.747, 9.278, 8.432], [8.093, 1.687, 9.933], [2.726, 2.959, 12.431], [7.364, 8.308, 6.21], [6.579, 2.174, 11.61], [2.105, 6.207, 7.781], [0.234, 4.495, 12.449], [8.967, 1.576, 5.944], [6.954, 1.374, 13.016], [4.511, 8.769, 7.487], [5.218, 8.898, 9.911], [7.072, 8.589, 7.793], [4.584, 9.181, 5.892], [9.252, 0.682, 10.359], [4.009, 0.675, 12.079], [1.116, 0.447, 8.243], [5.211, 2.971, 11.668], [8.209, 4.13, 6.634], [3.106, 8.949, 5.215], [9.025, 5.29, 14.24], [4.301, 7.874, 12.209], [6.679, 0.996, 10.463], [7.924, 7.767, 13.178], [8.014, 2.541, 6.866], [8.266, 6.064, 8.534], [7.353, 5.054, 14.132], [0.682, 6.831, 7.409], [0.907, 7.991, 6.331], [0.537, 2.531, 10.744], [7.552, 6.795, 11.902], [1.533, 2.036, 8.228], [0.268, 0.931, 10.86], [8.243, 2.182, 8.438], [1.831, 4.989, 10.39], [2.145, 10.183, 7.25], [6.48, 2.259, 6.458], [0.886, 10.138, 13.677], [10.131, 0.107, 7.68], [10.202, 5.732, 6.753], [6.976, 3.521, 14.447], [7.892, 6.78, 6.041], [8.597, 5.654, 6.985], [3.987, 2.076, 7.268], [8.492, 9.428, 5.802], [9.944, 4.793, 9.91], [0.547, 4.134, 10.899], [3.807, 6.53, 9.807], [7.904, 2.948, 11.019], [5.31, 1.259, 6.899], [0.48, 10.253, 5.244], [3.47, 2.026, 9.926], [3.064, 2.584, 8.466], [1.179, 0.071, 9.82], [6.324, 6.959, 10.884], [2.675, 5.5, 9.101], [4.788, 7.496, 10.701], [10.1, 4.073, 13.864], [9.254, 4.715, 17.04], [7.441, 9.655, 18.954], [2.278, 8.836, 20.698], [7.818, 2.01, 18.295], [7.35, 0.359, 17.224], [2.319, 3.914, 16.922], [9.277, 8.836, 20.697], [4.115, -0.008, 16.432], [2.116, 8.161, 18.38], [4.029, 8.51, 22.511], [3.977, 9.032, 18.882], [5.916, 4.115, 16.992], [10.736, 2.045, 17.982], [2.274, 0.863, 20.497], [0.79, 5.44, 16.748], [7.598, 7.165, 18.666], [4.029, 3.828, 18.847], [5.778, 3.584, 20.697], [5.45, 1.271, 17.598], [9.278, 3.588, 20.7], [5.847, 8.285, 18.538], [7.116, 5.366, 12.582], [4.027, 0.817, 22.451], [0.526, 6.069, 22.461], [4.029, 9.949, 20.98], [2.324, 9.132, 16.687], [7.528, 6.068, 22.456], [2.279, 3.588, 20.695], [9.121, 9.877, 17.116], [5.939, 9.406, 16.898], [2.694, 1.204, 17.466], [5.935, 2.924, 18.546], [0.53, 3.258, 22.51], [8.677, 7.383, 16.452], [5.777, 7.363, 22.087], [0.527, 9.951, 20.981], [7.352, 5.776, 17.199], [7.526, 3.258, 22.512], [3.678, 5.179, 15.038], [0.527, 8.511, 22.51], [9.275, 0.864, 20.5], [6.778, 6.0, 15.262], [4.094, 5.112, 16.915], [5.38, 6.612, 17.533], [7.803, 1.159, 15.463], [9.324, 3.366, 18.505], [9.255, 8.325, 18.341], [9.277, 7.364, 22.087], [9.279, 6.115, 20.503], [4.029, 6.068, 22.459], [5.777, 2.112, 22.086], [5.775, 0.863, 20.5], [0.527, 0.818, 22.453], [2.118, 2.758, 18.522], [7.526, 8.509, 22.511], [0.312, 7.067, 18.037], [5.775, 6.111, 20.503], [4.305, 1.283, 15.041], [9.278, 2.112, 22.086], [2.277, 7.365, 22.09], [0.628, 4.358, 18.903], [7.493, 4.43, 18.931], [0.528, 4.703, 20.988], [5.779, 8.834, 20.694], [4.028, 4.701, 20.985], [7.528, 0.816, 22.457], [9.393, 7.607, 14.664], [7.528, 4.7, 20.985], [2.276, 6.115, 20.506], [2.278, 2.112, 22.082], [7.529, 9.95, 20.983], [4.027, 3.258, 22.51], [0.572, 9.462, 18.869], [10.132, 9.454, 14.564], [4.318, 9.07, 14.913], [0.657, 6.754, 15.208], [2.615, 6.467, 17.321], [2.757, 2.83, 14.574], [2.916, 7.451, 14.466], [0.643, 0.231, 16.69], [0.687, 4.031, 15.042], [5.176, 9.795, 13.057]]}, "run_times": ["melt and quench of 2 cells with the learned potential PET-MAD, 64 runs (154 atoms): 1,886 to 5,614 s each on 4 vCPUs (AMD EPYC, Intel Xeon).", "r²SCAN relaxation in VASP, 127 runs (154 atoms): 874 to 3,984 s each on 16 vCPUs (AMD EPYC, Intel Xeon).", "HSE06 single point in VASP, 4 runs (154 atoms): 1,485 to 1,872 s each on 16 vCPUs (AMD EPYC, Intel Xeon)."]}